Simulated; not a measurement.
{"formula": "Na2Mn2O3", "space_group": "P4_32_12", "property": "orbital make-up of the electronic states", "method": {"name": "r²SCAN+U (U = 1.7 eV on Mn), with Löwdin's projections of the states", "program": "our DFT code", "known_error": "In our tests on eleven compounds of Cr to Ni, VASP's U, which acts on other orbitals than our DFT code's, gave the d states 1 to 9 points more of the valence edge, in one made the lowest empty state another band's, and moved the d states' centre up by up to 0.4 eV and the anion's p down by up to 0.6 in the five where those were compared, while another choice of orbitals often changes a share by 10 to 60% of itself."}, "notes": ["Our DFT code projects the states on free atoms' orbitals, made orthogonal by Löwdin's method, and our own script averages over energy, so counts and shares are approximate.", "A shell's centre is the mean energy of the middle 80% of its filled states, over all its element's atoms, and its marks are the means around their 10% and 90% points. Its count includes its share of the bonds, so a formally empty shell has one too.", "What a shell has below the lowest energy that is counted, as in the 2s bands of N, O and F, is left out, so its count can be short.", "Energies are from the valence-band top, and states are counted down to −12 eV. A shell may have gaps between its marks, so its centre is a mean and needn't be a level. Weight in a distant band can pull a mark far out, and the centre too.", "The U lowers the filled states of the shell that it acts on and raises the empty ones, so these figures depend on its size.", "The shares of the highest filled and the lowest empty state are means over any states that are degenerate with them. Those within 0.3 eV can differ, since a flatter band nearby can outweigh that state.", "The remaining notes are on the crystal's structure and ground state.", "In our tests on oxides of divalent Mn or Ni, the gap in r²SCAN with a U was mostly too narrow, by up to 1.8 eV.", "r²SCAN+U can choose the wrong magnetic order, or give one to a crystal that really has none."], "caution": "Some of these results are doubtful; see the notes after them.", "values": {"filled_shells": {"Mn 3d": {"electrons_per_atom": 5.2, "centre_eV": -2.72, "lower_mark_eV": -4.8, "upper_mark_eV": -0.5}, "O 2p": {"electrons_per_atom": 5.3, "centre_eV": -3.17, "lower_mark_eV": -4.9, "upper_mark_eV": -0.8}}, "shares_within_0.3_eV_of_the_valence_band_top_percent": {"O 2p": 50, "Mn 3d": 46, "the rest": 4}, "shares_within_0.3_eV_of_the_conduction_band_bottom_percent": {"O 2p": 8, "Mn 3d": 8, "the rest": 85}, "shares_of_the_highest_filled_state_percent": {"O 2p": 52, "Mn 3d": 45, "the rest": 3}, "shares_of_the_lowest_empty_state_percent": {"Mn 3d": 8, "O 2p": 5, "the rest": 87}}, "structure": {"cell": {"a": 6.384, "c": 9.256}, "sites": [["Na", "8b", 0.0208, 0.2373, 0.3637], ["Mn", "8b", 0.0402, 0.2582, 0.8862], ["O", "4a", 0.688, 0.688, 0], ["O", "8b", 0.0047, 0.2557, 0.1077]], "relaxed_in": "r²SCAN+U (U = 1.7 eV on Mn)", "starting_structure": "a measured one from the Crystallography Open Database"}, "ground_state": {"method": "r²SCAN+U", "program": "our DFT code", "energy_above_hull_meV_per_atom": 0, "magnetic_order": "antiferromagnetic"}, "notes_on_the_results": {"notes": ["The rest of the states lies in shells that aren't named, such as most elements' outer s, or in no orbital, as between the atoms. At the conduction-band bottom it is so large that the named shells are a poor description. Most metals' empty p shells aren't projected on, so their neighbours' counts and shares take in part of that weight.", "The remaining notes are on the crystal's structure and ground state.", "Learned potentials relaxed some other structures of this formula and put them higher, and DFT didn't calculate them, so one may still be lower.", "The lowest calculated mixture of competing phases rests on the fitted energy of Mn, with which that metal's compounds are usually off by 0.1 eV for each of its atoms, and seldom by over 0.3. Alloys and other metal-rich compounds of Mn are left out in r²SCAN+U, and one of them might lower the mixture."]}, "run_times": {"this_property": ["Our DFT code, r²SCAN+U single point with density of states (28 atoms, 48 k-points, 486-point k-mesh for the density of states, spin-polarised): 3.5 min on 16 vCPUs (AMD EPYC)."]}}